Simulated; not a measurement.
{"formula": "VNi4Al3", "space_group": "P4/mmm", "property": "magnetic moments under pressure", "method": {"name": "r²SCAN, from cells of slightly less and more volume with the shape and atoms relaxed, at 0 K", "program": "dft", "known_error": "In our tests of r²SCAN on three strongly magnetic metals, the net moment's fall with pressure was within 12% of the measured one in two of them, but three times too small in YFe₂, and in 29 crystals whose d ln m/d ln V was 1 or more, another meta-GGA found no magnetic order in half, and typically differed by a factor of two in the rest."}, "caution": "The crystal's structure or ground state is in some doubt; see the notes after the results.", "values": {"log_moment_slope_with_log_volume": 10.2, "hydrostatic_bulk_modulus_GPa": 181}, "structure": {"cell": {"a": 4.101, "c": 5.644}, "sites": [["V", "1a", 0, 0, 0], ["Ni", "4i", 0, 0.5, 0.2409], ["Al", "1b", 0, 0, 0.5], ["Al", "1c", 0.5, 0.5, 0], ["Al", "1d", 0.5, 0.5, 0.5]], "relaxed_in": "r²SCAN", "starting_structure": "a calculated one from the Alexandria database"}, "ground_state": {"method": "r²SCAN", "program": "dft", "energy_above_hull_meV_per_atom": 30, "magnetic_order": "antiferromagnetic", "kind_of_order_is_decided_in_this_method": false}, "notes_on_the_results": {"notes": ["With 2% less and more volume (steps of 0.02 in ln V), and the shape and atoms relaxed, in the same magnetic order, the pressure changes by +3.78 and −3.45 GPa, which is a bulk modulus of 181 GPa. Each 1% of volume changes a by 0.33% and c by 0.35%.", "The integral of the spin density's size, which is 0.11 μB per atom, changes by −21.23% when squeezed and by +19.48% when stretched, so d ln m/d ln V is 10.18.", "The remaining notes are on the crystal's structure and ground state.", "The magnetic order is undecided, since the lowest states are too close to rank with confidence. Only some starts reach its moments, and DFT often gives such a metal moments that the real one lacks, so this one's may not be real."]}, "run_times": {"this_property": ["r²SCAN relaxation in a fixed cell, 9 runs (16 atoms, 432 k-points, spin-polarised): from 14 s (1 step) to 31 s (3 steps) on 16 vCPUs (AMD EPYC), summing to 3.1 min."]}}